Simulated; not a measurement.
{"formula": "CaPd2Ga3", "space_group": "P6/mmm", "property": "optical response and colour of a metal", "method": {"name": "r²SCAN", "program": "dft", "known_error": "In our tests on 21 metals, its reflectance near 633 nm missed the measured one by 4 percentage points in the median, but by 19 to 28 in copper, TiN and AuAl₂, and in an earlier test by 38 in VN."}, "notes": ["The spectrum is that of independent particles, without local fields or spin–orbit coupling. The free electrons' damping isn't calculated, but taken as 0.1 eV. The transitions between bands are smeared by 0.1 eV, and their lifetimes, which would smooth peaks and dips, are left out.", "A reflectance is a flat surface's at normal incidence, and the colour is that of its mirror reflection in daylight. They and ε are means over polarisations. The film is free-standing and has that mean ε, and the sunlight is AM1.5G. The sphere is far smaller than the wavelength, and a value for a range is a mean over photon energy.", "The lowest plasmon is taken as the first energy at which ε₁ rises through zero with an ε₂ under 2, or under 5 if that zero is sharp. The strongest peak of energy loss can lie far higher. Over 8 eV ε₁ often grazes zero, so the plasmon can be many eV wide, and another zero could have counted. Its energy hasn't been tested against measurement."], "caution": "The crystal's structure or ground state is in some doubt; see the notes after the results.", "values": {"unscreened_plasma_energy_of_free_electrons_eV": 4.38, "least_unscreened_plasma_energy_over_polarisations_eV": 3.8, "polarisation_of_plasmon_and_onset": "along c", "lowest_plasmon_eV": 13.55, "interband_onset_eV": null, "reflectance_percent": {"450 nm": 57, "550 nm": 60, "633 nm": 67, "650 nm": 69}, "permittivity_at_633_nm": {"ε1": -10, "ε2": 12}, "interband_ε2": {"0.5 eV": 90, "0.75 eV": 64, "1 eV": 52, "1.25 eV": 29, "1.5 eV": 23, "2 eV": 12, "3 eV": 6.9, "5 eV": 6.3}, "plasmonic_quality_−ε1/ε2_at_633_nm": 0.84, "colour_CIELAB": {"L*": 83, "a*": 1, "b*": 4, "C*": 4}, "sunlight_absorbed_by_an_opaque_piece_percent": 31, "daylight_through_a_10_nm_film_percent": 32, "width_of_hyperbolic_range_eV": 0.0, "absorption_of_a_small_sphere_in_water_um2_per_um3": {"400 to 700 nm": 25, "700 to 1350 nm": 3.8}, "mean_interband_ε2_from_800_to_2500_nm": 49}, "structure": {"cell": {"a": 9.341, "c": 4.247}, "sites": [["Ca", "1a", 0, 0, 0], ["Ca", "2d", "1/3", "2/3", 0.5], ["Pd", "6l", 0.1839, 0.3678, 0], ["Ga", "3f", 0.5, 0, 0], ["Ga", "6k", 0.3006, 0, 0.5]], "relaxed_in": "r²SCAN", "starting_structure": "a guess, made by putting other elements into another crystal's structure, and relaxing or resizing it with learned potentials"}, "ground_state": {"method": "r²SCAN", "program": "dft", "energy_above_hull_meV_per_atom": 16, "magnetic_order": "none"}, "notes_on_the_results": {"notes": ["The free electrons' plasma energy is 4.38 eV (3.8 across c and 5.4 along c). The plasmon is given for light polarised along c, where the crystal conducts best. That polarisation's ε₁ first rises through zero at 3.72 eV, but with an ε₂ of 7.4 that is too damped to count as a plasmon. The lowest zero that is sharp, or has little loss, is the plasmon at 13.55 eV.", "Up to 8 eV, the mean ε₂ of the transitions between bands has a local peak of 7.6 at 4.4 eV. For light polarised along c, the ε₂ of the transitions between bands is already over 1 at 0.3 eV, the lowest energy that is looked at, so no onset is given. A clear window, in which it stays under 1 just above the plasmon, is looked for only where the plasmon lies under 5 eV.", "At 633 nm, depending on the polarisation, it reflects 68% across c and 64% along c, a contrast of 4 points.", "The absorption of a small sphere of it in water has no strong, clear peak between 0.5 and 5 eV, but rises to 69 μm² per μm³ by 5 eV. The sphere's plasmon needs ε₁ near −3.5 and a small ε₂.", "From 5.68 eV to 6.08 eV, ε₁ is negative for one polarisation and positive for another, and that is the widest of several such stretches. But to count as hyperbolic it has to be larger in size than ε₂ in both, and no such range is 0.05 eV wide. Within that stretch it comes nearest at 5.84 eV, where ε is 0.28 + 5.3i across c and −2.0 + 5.2i along c.", "The remaining notes are on the crystal's structure and ground state.", "Learned potentials relaxed some other structures of this formula and put them higher, and DFT didn't calculate them, so one may still be lower."]}, "run_times": {"this_property": ["r²SCAN single point with independent-particle optics (18 atoms, 250 k-points, 269 bands, k·p interpolation between the k-points): 6.0 min on 4 vCPUs (Intel Xeon)."]}}